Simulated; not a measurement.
{"reaction": "SbCl2(NCO) → SbCl2 + NCO", "what": "Loss of NCO from dichloro(isocyanato)antimony as a radical, in the gas", "ligands": {"NCO": "isocyanato"}, "about": "Each species is calculated as one uncharged molecule in vacuum, in its lowest form found, whatever its form in a real solid, liquid or vapour. Molecules are chosen to fill series, and some have never been made.", "series": ["Loss of NCO from MCl2(NCO) as a radical, in the gas", "Loss of X from SbCl2X as a radical, in the gas", "Loss of NCO from Sb(NCO)Z2 as a radical, in the gas"], "method": {"program": "The DFT code, in Gaussian basis sets, with all electrons and scalar relativity (X2C).", "structures": "Shapes, conformers and spins were searched with the learned potential OrbMol-v2. The lowest few of each spin were then relaxed in PBE0-D3(BJ), which also gave the harmonic vibrations. That used x2c-TZVPPall on C and H, and the energies' basis on other atoms.", "energies": "Single points on those structures, each with a search for lower electronic states, in x2c-TZVPPall (quadruple zeta from K on) with added diffuse functions, and with no counterpoise correction. Open shells are unrestricted, and so is a singlet where that lowers it. Each species has the spin that is lowest in ωB97M-V, which is the main method. ωB97M(2) is a double hybrid.", "CCSD(T)": "On restricted Hartree–Fock orbitals, in x2c-TZVPPall, plus MP2's change on going to x2c-QZVPPall with added diffuse functions. Hf to Hg instead have cc-pwCVTZ-PP and cc-pwCVQZ-PP, with core potentials. The valence is correlated, with any shells just under it, and the rest is frozen. It isn't extrapolated to a complete basis.", "thermal_terms": "An ideal gas at 1 bar, of rigid rotors with PBE0-D3(BJ)'s unscaled harmonic vibrations. The entropy of modes under about 100 cm⁻¹ is damped by Grimme's formula. Only one conformer counts, so entropies and free energies of floppy molecules are rough. All the methods share these terms, and the spin–orbit shift.", "charges_and_bond_orders": "Intrinsic charges and spin populations come from the DFT code's own form of intrinsic atomic orbitals, and bond orders are Wiberg–Mayer indices in similar orbitals.", "spin_orbit_coupling": "Its shift is that of self-consistent two-component PBE0, in a triple-zeta basis with spin–orbit core potentials on heavy atoms. A light degenerate radical has its first-order lowering instead, and a free F, Cl or Br atom has its hydride's shift plus that lowering (an atom's from the DFT code's built-in PBE atom)."}, "check_against_measurements": "This reaction counts as unchecked, as the check had too few cases like it. On 36 measured main-group bond enthalpies (nearly all to H, halogens or alkyls, and none of them to Ga or In), ωB97M-V is off by a mean of 10 kJ/mol (3.1%), and passes the marks that were set beforehand.", "check_of_the_search": "Of 139 random reactions that were searched again, with 2.5 times the effort and other random starts, 0 of 263 species and 2 of 32 saddles came out over 4 kJ/mol lower. The largest fall in a barrier was 41 kJ/mol (13%). The reaction enthalpies moved by a mean of 0.1 kJ/mol (0.04%). That leaves out 1 whose repeat hadn't ended.", "products_less_reactants": {"enthalpy_at_298_K_kJ_per_mol": {"ωB97M-V": 322.0, "PBE0-D3(BJ)": 322.9, "r²SCAN-D4": 316.7, "ωB97M(2)": 333.2, "CCSD(T)": 324.5}, "agreement": "The 5 values agree on its sign. They span 17 kJ/mol, or 5% of ωB97M-V's.", "its_parts_kJ_per_mol": {"ωB97M-V electronic energy": 332.2, "spin–orbit shift": -2.4, "PBE0-D3(BJ) zero-point energy": -8.9, "heating to 298 K": 1.0}, "PBE0-D3(BJ)_entropy_at_298_K_J_per_mol_K": 158, "ωB97M-V_Gibbs_energy_at_1_bar_kJ_per_mol": {"298 K": 275, "500 K": 241, "700 K": 208}, "D3(BJ)_dispersion's_part_of_PBE0's_value_kJ_per_mol": 9.5}, "the_broken_bond_in_PBE0-D3(BJ)": {"ligand": "NCO", "distances_Å": {"Sb–N": 2.011}, "bond_order": 0.76, "relaxed_force_constant_N_per_m": 258, "ligand's_intrinsic_charge_e": -0.44, "ligand's_Bader_charge_e": -0.6, "electronic_energy_to_part_the_unrelaxed_fragments_kJ_per_mol": 334, "their_relaxation_afterwards_kJ_per_mol": {"the rest": 0, "the ligand": -2}}, "ceilings_on_the_rate": {"method": "A rough ceiling, as no path was searched: the equilibrium constant, times the rate at which the two products would rejoin if every collision of hard spheres 5 Å across did so, and at most kT/h. A barrier to rejoining, a change of spin or the need to line up makes the real rate lower, perhaps by powers of ten. It's the forward rate alone, in the high-pressure limit, so a small molecule at a reactor's pressure can be far slower, and a surface far faster. The rates aren't checked against measurements, and an error of 10 kJ/mol changes one 8-fold at 300 °C. The methods share their entropies, whose error can be tenfold too, and isn't in the spread.", "200 °C": {"log10_of_the_rate_per_s": {"ωB97M-V": -17.3, "PBE0-D3(BJ)": -17.4, "r²SCAN-D4": -16.7, "ωB97M(2)": -18.6, "CCSD(T)": -17.6}, "spread_across_methods_in_powers_of_ten": 1.8, "in_ωB97M-V": {"set_by": "the products' parting", "ΔH_kJ_per_mol": 321, "log10_of_the_prefactor_of_exp(−ΔH/RT)_per_s": 18.1}}, "300 °C": {"log10_of_the_rate_per_s": {"ωB97M-V": -11.1, "PBE0-D3(BJ)": -11.2, "r²SCAN-D4": -10.6, "ωB97M(2)": -12.1, "CCSD(T)": -11.3}, "spread_across_methods_in_powers_of_ten": 1.5, "in_ωB97M-V": {"set_by": "the products' parting", "ΔH_kJ_per_mol": 320, "log10_of_the_prefactor_of_exp(−ΔH/RT)_per_s": 18.0}}, "400 °C": {"log10_of_the_rate_per_s": {"ωB97M-V": -6.8, "PBE0-D3(BJ)": -6.8, "r²SCAN-D4": -6.4, "ωB97M(2)": -7.6, "CCSD(T)": -7.0}, "spread_across_methods_in_powers_of_ten": 1.3, "in_ωB97M-V": {"set_by": "the products' parting", "ΔH_kJ_per_mol": 319, "log10_of_the_prefactor_of_exp(−ΔH/RT)_per_s": 18.0}}}, "species": [{"species": "SbCl2(NCO)", "name": "dichloro(isocyanato)antimony", "formula": "CCl2NOSb", "spin": "singlet", "starts_relaxed": {"by the learned potential": 24, "by DFT, until clearly higher": 4}, "in_PBE0-D3(BJ)": {"bonds_to_the_centre": [{"ligand": "Cl", "count": 2, "distances_Å": {"Sb–Cl": 2.341}, "bond_order": 0.86, "relaxed_force_constant_N_per_m": 211, "ligand's_intrinsic_charge_e": -0.37}, {"ligand": "NCO", "count": 1, "distances_Å": {"Sb–N": 2.011}, "bond_order": 0.76, "relaxed_force_constant_N_per_m": 258, "ligand's_intrinsic_charge_e": -0.44}], "angles_degrees": {"Cl–Sb–Cl": [97], "Cl–Sb–N": [97]}, "centre's_charge_e": {"intrinsic": 1.18, "Bader": 1.7}, "dipole_moment_D": 3.15, "highest_filled_level_eV": -8.82, "orbital_gap_eV": 6.74, "zero_point_energy_kJ_per_mol": 40.8, "entropy_at_298_K_J_per_mol_K": 384, "strongest_harmonic_infrared_bands_[cm⁻¹,km/mol]": [[357, 81], [370, 46], [464, 66], [1414, 60], [2330, 1307]], "atoms_Å": "Sb 0.000 0.000 0.000; Cl 1.930 0.874 0.996; Cl -0.372 1.761 -1.497; O 2.718 -0.965 -2.804; C 1.840 -1.063 -2.053; N 0.916 -1.241 -1.290"}}, {"species": "SbCl2", "name": "antimony dichloride", "formula": "Cl2Sb", "spin": "doublet", "⟨S²⟩_in_ωB97M-V": 0.754, "starts_relaxed": {"by the learned potential": 8, "by DFT, until clearly higher": 3}, "in_PBE0-D3(BJ)": {"bonds_to_the_centre": [{"ligand": "Cl", "count": 2, "distances_Å": {"Sb–Cl": 2.336}, "bond_order": 0.94, "relaxed_force_constant_N_per_m": 220, "ligand's_intrinsic_charge_e": -0.35}], "angles_degrees": {"Cl–Sb–Cl": [98]}, "centre's_charge_e": {"intrinsic": 0.7, "Bader": 1.08}, "centre's_intrinsic_spin_population": 0.9, "dipole_moment_D": 2.43, "highest_filled_level_eV": -6.36, "orbital_gap_eV": 3.0, "zero_point_energy_kJ_per_mol": 5.2, "entropy_at_298_K_J_per_mol_K": 310, "strongest_harmonic_infrared_bands_[cm⁻¹,km/mol]": [[126, 2], [361, 79], [379, 32]], "atoms_Å": "Sb 0.000 0.000 0.000; Cl 1.176 -1.853 0.801; Cl -2.117 -0.566 0.812"}}, {"species": "NCO", "name": "the neutral radical of the isocyanato ligand", "formula": "CNO", "smiles": "[N]=C=O", "spin": "doublet", "⟨S²⟩_in_ωB97M-V": 0.764}], "run_times": ["search over shapes, conformers and spins, with the learned potential OrbMol-v2, 3 runs (3 to 6 atoms): 10 to 32 s each on 4 vCPUs (AMD EPYC).", "PBE0-D3(BJ) relaxations and vibrations, in the DFT code, 3 runs (3 to 6 atoms): 67 to 424 s each on 4 vCPUs (AMD EPYC, Intel Xeon).", "single points in four functionals, with PBE0's charges and bond orders, in the DFT code, 3 runs (3 to 6 atoms): 20 to 88 s each on 4 vCPUs (AMD EPYC).", "PBE0 single points without and with spin–orbit coupling, in the DFT code, 3 runs (3 to 6 atoms): 8 to 18 s each on 4 vCPUs (AMD EPYC).", "CCSD(T) in a triple-zeta basis, and MP2 in a quadruple-zeta one, in the DFT code (6 atoms): 42 s on 16 vCPUs (Intel Xeon).", "CCSD(T) in a triple-zeta basis, and MP2 in a quadruple-zeta one, in the DFT code (3 atoms): 17 s on 8 vCPUs (AMD EPYC).", "CCSD(T) in a triple-zeta basis, and MP2 in a quadruple-zeta one, in the DFT code (3 atoms): 20 s on 4 vCPUs (AMD EPYC).", "PBE0-D3(BJ) single points of the two unrelaxed fragments, in the DFT code (3 atoms): 9 s on 4 vCPUs (AMD EPYC)."]}